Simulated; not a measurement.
{"formula": "SrCoC", "space_group": "P2_1/c", "property": "Bader charges", "method": {"name": "r²SCAN, with Bader's analysis of the density", "program": "our DFT code", "known_error": "In our tests on over 100 crystals, our DFT code's and VASP's mean charges of an element differed by 0.01 e in the median, and by about 0.3 e at most, in perchlorates, where our DFT code's match a calculation with all the electrons."}, "notes": ["A Bader charge is not an oxidation state: in a salt it's usually smaller, and in an alloy it also counts how the atoms share the space.", "Our own script averages the atoms' charges, and gives any maximum of the density on a bond between two like atoms of a non-metal or metalloid to those atoms.", "Electrons between the atoms, as in an electride, count as an atom's unless the density has a maximum there.", "The remaining notes are on the crystal's structure and ground state.", "r²SCAN puts the magnetic metals Cr, Fe and Co too low in energy beside many of their compounds, so one that has been made can seem unstable, most of all where that element is among its competing phases."], "structure": {"cell": {"a": 5.586, "b": 6.264, "c": 6.372, "beta": 120.6}, "sites": [["Sr", "4e", 0.1492, 0.0428, 0.3334], ["Co", "4e", 0.4625, 0.6272, 0.613], ["C", "4e", 0.4542, 0.6635, 0.3158]], "relaxed_in": "r²SCAN", "starting_structure": "a calculated one from the Alexandria database"}, "values": {"mean_charges_e": {"Sr": 1.29, "Co": -0.01, "C": -1.28}, "mean_basin_volumes_Å3": {"Sr": 18.6, "Co": 15.2, "C": 14.2}}, "ground_state": {"method": "r²SCAN", "program": "our DFT code", "energy_above_hull_meV_per_atom": 97, "magnetic_order": "none"}, "repeats": [{"of": "Bader's analysis", "report": ["The program critic2 divided VASP's r²SCAN density of our DFT code's structure among the atoms by Bader's method.", "Bader charges, in e, as each element's mean: Sr +1.28, Co −0.02 and C −1.26."]}], "run_times": {"this_property": ["Our DFT code, r²SCAN single point with Bader charges (12 atoms, 490 k-points): 18 s on 16 vCPUs (AMD EPYC)."]}}